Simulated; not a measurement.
{"formula": "ZrTiO4", "space_group": "C2/m", "property": "band gap", "method": {"name": "HSE06, without phonons or spin–orbit coupling, but for the values that name the coupling", "program": "dft"}, "notes": ["HSE06's band edges were sought on its k-mesh, at points where the ground state's bands lie at or near their edges, and where its own levels pointed to a narrower gap. So a place that symmetry doesn't fix is usually taken from those bands, and is only rough.", "Coordinates of k are in the reciprocal axes of the conventional cell."], "structure": {"cell": {"a": 12.681, "b": 3.86, "c": 6.814, "beta": 106.54}, "sites": [["Zr", "4i", 0.1959, 0, 0.2757], ["Ti", "4i", 0.0961, 0, 0.7012], ["O", "4i", 0.0551, 0, 0.3692], ["O", "4i", 0.1338, 0, 0.9795], ["O", "4i", 0.2554, 0, 0.6459], ["O", "4i", 0.369, 0, 0.3059]], "relaxed_in": "r²SCAN", "starting_structure": "a calculated one from the Alexandria database"}, "values": {"band_gap_eV": 4.74, "gap_type": "indirect", "valence_top_at": "near k = (0.94, 0.25, −0.47)", "conduction_bottom_at": "zone-boundary point k = (0, 0, 0.5)", "least_direct_gap_eV": 5.02, "least_direct_gap_at": "near k = (0.05, 0.26, 0.49)", "band_gap_with_spin_orbit_eV": 4.74}, "measured": ["Measured on ZrTiO4 (alloy, Pbcn): band gap 3.65 eV (diffuse reflectance at room temperature)."], "ground_state": {"method": "r²SCAN", "program": "dft", "energy_above_hull_meV_per_atom": 72, "band_gap_eV": 3.57, "magnetic_order": "none"}, "notes_on_the_results": {"notes": ["Spin–orbit coupling doesn't change the gap in r²SCAN on this structure, and so is taken not to change HSE06's.", "The remaining notes are on the crystal's structure and ground state.", "Another structure of this formula, one from Alexandria in space group P2/c, lies 67 meV per atom below the crystal."], "on_the_method": {"known_error": "In our tests on 35 oxides of early transition metals to which it gave over 4 eV, HSE06's gap was always wider than the measured one, mostly an edge of absorption, by 1.0 eV on average."}}, "run_times": {"this_property": ["HSE06 single point with band energies (12 atoms, 36 k-points, bands at 7 k-points): 14 s on 16 vCPUs (AMD EPYC).", "r²SCAN+SOC single point with band energies (12 atoms, 72 k-points, with a search for the band edges over many further k-points): 10 s on 16 vCPUs (AMD EPYC).", "Together these used 6.4 vCPU-minutes.", "Of these, the runs added for a study of the band edges with spin–orbit coupling (methods run: r²SCAN+SOC) used 2.7 vCPU-minutes.", "A calculation may also rest on runs that weren't added for it."]}}